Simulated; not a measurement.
{"fragment": "C2H5", "formula": "C2H5", "face": "NiSi(111)", "about": "Part of a network of reactions for the thermal atomic layer deposition of NiSi on itself. The slab was cut from the crystal at rev-vdW-DF2's lattice (a = 5.156, b = 3.364, c = 5.600 Å), and is 8.2 Å thick, with its lowest 57% of atoms held and Ni and Si outermost. In rev-vdW-DF2 it had the lowest surface energy, by only 1 to 3%, of 39 endings of 9 low-index faces that aren't polar, each in its smallest cell, at chemical potentials midway between those of the film's equilibria with its two neighbouring solids. In rev-vdW-DF2's tests of this slab with Cl, CO and an adatom, a finer k-mesh than the energies' moved an energy of adsorption by up to 0.01 eV (0.8%), a wider cell (where the site was the same) by 0.009 eV (0.7%), and more held layers by 0.03 eV (2.3%), where the percentages are of those energies' mean size.", "method": "Plane-wave PAW DFT. rev-vdW-DF2 made the structures and vibrations, from starts that learned potentials proposed, and r²SCAN+rVV10, optB88-vdW and RPBE are single points on those structures. optB88-vdW is close kin to rev-vdW-DF2, so their agreement shows little, and RPBE has no dispersion, so it binds large fragments too weakly. A star marks what is adsorbed. Each fragment is alone in its cell on a clean face, where a film that grows is crowded and rough. Energies are electronic, with no zero-point energy unless they say so. The slab is Ni42Si48, with its lowest 51 atoms held, in a cell of 1.16 nm² by 25 Å, with a dipole correction. Its k-mesh is 2×2 shifted for structures and 3×3 shifted for energies, which are extrapolated from a Gaussian smearing of 0.2 eV. Each energy had a search for lower electronic states. rev-vdW-DF2's also tested for a magnet, and the other methods have spin only where it found one. Free molecules and solids were relaxed in rev-vdW-DF2 too, in cells and meshes of their own, and each method has one cutoff for them and the slab. Atoms count as bonded within 1.22 times the sum of their covalent radii plus 0.1 Å, and hollows of different stacking aren't told apart. Wavenumbers are with the slab held still, so by the reduced mass the stretch of a bond to one of its atoms is too low, by up to about half where that atom is much the lighter.", "search": "The learned potential PET-MAD relaxed 40 starts, which were made by docking it at random sites. It then tried 16 changes to the lowest. Another learned potential relaxed 96 more starts. DFT relaxed 4 of the proposed structures.", "known_errors": ["Against 9 binding energies of H, O and small molecules on Ru, Rh and Ir, derived from measurements, the mean absolute error was 0.33 eV (29% of the mean size) in rev-vdW-DF2, 0.49 (43%) in r²SCAN+rVV10, 0.33 (29%) in optB88-vdW and 0.29 (25%) in RPBE. In rev-vdW-DF2, all of them were too strong. RPBE's error is mostly that of NH₃ and two alkanes, which it binds too weakly or not at all. In rev-vdW-DF2, 7 differences between them of over 0.2 eV (0.61 on average) were 25% off, and 100% had the right sign. So rev-vdW-DF2 missed our pass mark (0.2 eV and 25%, with differences under 50% off and 85% right in sign). Trends between faces are barely tested. No measured case had a halogen, a precursor or a large ligand, or was on Mo or a compound.", "A random 75 early fragments were searched again, about three times as hard and from another seed. In rev-vdW-DF2 that found a state over 0.1 eV lower (3% of a mean formation energy) in 6 of them, by at most 0.8 eV. The larger ones among them had had about 50 to 65 starts on PET-MAD, where later ones have 112."], "formation_energy_eV": {"reaction": "2 CH4(g) → C2H5* + 1.5 H2(g)", "rev-vdW-DF2": 0.16, "r²SCAN+rVV10": 0.15, "optB88-vdW": 0.12, "RPBE": 0.8, "range": "0.68 eV, 221% of their mean size (0.04 eV without RPBE)", "signs": "agree"}, "in_rev-vdW-DF2": {"bonded": "C to 1 Si", "bonds_to_the_slab_Å": {"C1–Si(s)": [1.91]}, "own_bonds_Å": {"C1–H2": 1.1, "C1–H3": 1.1, "C1–C4": 1.53, "C4–H5": 1.1, "C4–H6": 1.1, "C4–H7": 1.1}, "bader_charge_e": -0.61, "bader_charges_e": {"C1": -0.65, "H2": 0.01, "H3": 0.01, "C4": 0.03, "H5": -0.01, "H6": -0.01, "H7": 0.0}, "work_function_eV": {"clean": 4.92, "with_it": 4.66}, "largest_move_of_a_slab_atom_Å": 0.13, "structure_Å": "C1 0.00 0.00 1.96; H2 0.93 -0.30 2.46; H3 -0.72 -0.82 2.12; C4 -0.53 1.31 2.55; H5 0.19 2.13 2.41; H6 -1.48 1.61 2.08; H7 -0.71 1.20 3.63; Si(s) 0.41 0.01 0.09"}, "run_times": ["a search for a fragment's poses with the learned potential PET-MAD (97 atoms): 300 s on 16 vCPUs (AMD EPYC).", "relaxations with a learned potential, and not DFT (97 atoms): 13 s on one shared H100.", "rev-vdW-DF2 relaxation of a slab, 5 runs (90 to 97 atoms): 40 to 271 s each on 16 vCPUs (AMD EPYC).", "rev-vdW-DF2 single point on a slab, with a search for lower electronic states, 3 runs (90 to 97 atoms): 27 to 437 s each on 16 vCPUs (AMD EPYC).", "r²SCAN+rVV10 single point on a slab, with a search for lower electronic states, 2 runs (90 to 97 atoms): 126 to 266 s each on 16 vCPUs (AMD EPYC).", "optB88-vdW single point on a slab, with a search for lower electronic states, 2 runs (90 to 97 atoms): 44 to 75 s each on 16 vCPUs (AMD EPYC).", "RPBE single point on a slab, with a search for lower electronic states, 2 runs (90 to 97 atoms): 29 to 69 s each on 16 vCPUs (AMD EPYC).", "rev-vdW-DF2 force constants of an adsorbate by finite differences in the DFT code, 2 runs (97 atoms): 372 to 565 s each on 16 vCPUs (AMD EPYC)."]}